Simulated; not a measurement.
{"formula": "Cs2AgCl7", "space_group": "I4/mmm", "property": "effective masses", "method": {"name": "r²SCAN+rVV10 without spin–orbit coupling or phonons, as the bare bands' conductivity masses, averaged over each edge's carriers at 300 K", "program": "The DFT code and BoltzTraP2 26.3.1", "known_error": "We have no test on the edges of a gap that may lie between d levels, whose masses depend strongly on the functional."}, "notes": ["A carrier's mass is the harmonic mean over directions.", "The distance to the next band is the least at one k-point, among the states within 0.1 eV of the edge.", "Values are capped at 50 mₑ. A heavier mass is only rough, and the interpolation's noise can make it far too light.", "Coordinates of k are in the reciprocal axes of the conventional cell.", "The remaining notes are on the crystal's structure and ground state.", "DFT overbinds the Cl₃⁻ ion. In our test of the free ion, Cl⁻ and Cl₂ bind by 1.07 eV in CCSD(T), but by 1.50 in r²SCAN and 1.29 in HSE06. So a crystal that holds it can seem more stable than it is, by about that difference for each ion. In our tests on three salts of Br₃⁻ and I₃⁻, which are measured from the solid halogens, r²SCAN and HSE06 differed by under 0.1 eV, against 0.6 to 0.7 for those of F₃⁻.", "r²SCAN+rVV10 puts Cu's and Ag's filled d levels too high, so such a compound's gap is typically 1 to 2 eV too narrow, and can close."], "caution": "The crystal's structure or ground state is in some doubt; see the notes after the results.", "structure": {"cell": {"a": 7.58, "c": 10.374}, "sites": [["Cs", "4d", 0, 0.5, 0.25], ["Ag", "2a", 0, 0, 0], ["Cl", "2b", 0, 0, 0.5], ["Cl", "4e", 0, 0, 0.2797], ["Cl", "8h", 0.217, 0.217, 0]], "relaxed_in": "r²SCAN+rVV10", "starting_structure": "a calculated one from the Alexandria database"}, "values": {"electron_mass_mₑ": 0.52, "electron_masses_by_direction_mₑ": {"in the ab plane": 0.35, "along c": "over 50"}, "electron_density_of_states_mass_mₑ": 1.9, "effective_density_of_conduction_states_at_300_K_per_cm3": 6.8e+19, "conduction_bottom_at": "zone-boundary point k = (0.5, 0.5, 0)", "distance_to_the_next_conduction_band_eV": 1.6, "hole_mass_mₑ": 1.8, "hole_masses_by_direction_mₑ": {"in the ab plane": 2.2, "along c": 1.3}, "hole_density_of_states_mass_mₑ": 9.9, "effective_density_of_valence_states_at_300_K_per_cm3": 7.8e+20, "valence_top_at": "near k = (0.65, 0, 0)", "distance_to_the_next_valence_band_eV": 0.0}, "ground_state": {"method": "r²SCAN+rVV10", "program": "dft", "energy_above_hull_meV_per_atom": 12, "magnetic_order": "none"}, "notes_on_the_results": {"notes": ["Electrons, whose edge lies at the zone-boundary point k = (0.5, 0.5, 0): 0.35 mₑ in the ab plane and 5500 along c, with a harmonic mean of 0.52. Their density-of-states mass, with all bands and valleys, is 1.94 mₑ. At the edge's own wavevector, the next band lies 1.70 eV higher. Among the states within 0.1 eV of the edge, that vertical distance falls to about 1.60 eV.", "The valence band comes within 0.02 eV of its top at a point near k = (0.67, 0, 0) too.", "The remaining notes are on the crystal's structure and ground state.", "The crystal's relaxation moved far from the starting structure.", "The crystal's relaxation began in space group C2/m with 10 atoms in the primitive cell, and ended within 0.03 Å of the higher symmetry of space group I4/mmm."]}, "run_times": {"this_property": ["r²SCAN+rVV10 single point with band energies, 6 runs (10 atoms, 3×3×3 k-mesh): from 5 s (bands at 57 k-points) to 17 s (bands at 261 k-points) on 16 vCPUs (Intel Xeon), summing to 74 s.", "r²SCAN+rVV10 single point with band energies (10 atoms, 3×3×3 k-mesh, bands at 1 k-point): 8 s on 4 vCPUs (Intel Xeon).", "BoltzTraP2, band interpolation and Boltzmann transport (10 atoms, 5 bands, 774 irreducible k-points): 31 s on 4 vCPUs (AMD EPYC).", "Together these used 22 vCPU-minutes."]}}